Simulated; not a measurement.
{"formula": "Cu(O2)F2", "space_group": "C2/m", "property": "relaxed structure and formation energy", "method": {"name": "r²SCAN+rVV10", "program": "dft", "known_error": "On layered crystals in our tests, it missed measured formation enthalpies by 0.08 eV per atom and volumes by 1.9% on average; but in 131 F-rich crystals, r²SCAN+rVV10, mostly without a U, made every volume smaller than the measured one, by 6% on average. Its competing phases and elements may have used any of our builds. Put on one zero, their energies agreed within 0.13 meV per atom in nine of ten, but about one magnetic run in fifty ended in another state."}, "notes": ["The hull is built from a list of measured and predicted phases of these elements, in the same method. Most of those were relaxed by a learned potential and then loosely by DFT, which in a few left the potential's cell as it was.", "In our tests the cohesive energies of 22 transition metals missed by 0.4 eV per atom on average, and a compound carries its elements' errors in proportion.", "The formation energy is relative to fcc Cu, O₂ molecules and F₂ molecules.", "Our list of phases has no other structure of this formula, so none was compared.", "Without a U, the gap in r²SCAN+rVV10 of a compound with moments on an open d shell can be several times too narrow.", "r²SCAN+rVV10 can choose the wrong magnetic order, or give one to a crystal that really has none."], "caution": "Some of these results are doubtful; see the notes after them.", "values": {"formation_energy_eV_per_atom": -1.086, "energy_above_hull_meV_per_atom": 54, "cohesive_energy_eV_per_atom": 3.41, "band_gap_eV": 1.27, "gap_is_direct": false, "least_direct_gap_eV": 1.32, "density_g_per_cm3": 3.4, "volume_Å3_per_atom": 13.05, "magnetic_order": "ferrimagnetic", "kind_of_order_is_decided_in_this_method": false, "net_moment_μB_per_formula_unit": 1.0, "dimensions_of_bonding": 2, "is_polar": false, "nearest_neighbours_Å": {"O–O": 1.2, "Cu–F": 1.91}, "neighbours": {"Cu": "6 F (4 at 1.91 and 2 at 2.42 Å)", "O": "1 O at 1.20 Å", "F": "3 Cu (2 at 1.91 and 1 at 2.42 Å, the nearest two 98° apart)"}, "shortest_distances_of_other_pairs_Å": {"Cu–Cu": 2.88}, "lowest_mixture_of_other_formulas": [{"formula": "CuF2", "space_group": "P2_1/c", "share_of_atoms": 0.6, "formation_energy_eV_per_atom": -1.855, "structure_is_from": "the Materials Project"}, {"formula": "O2", "space_group": "C2/m", "share_of_atoms": 0.4, "formation_energy_eV_per_atom": -0.068, "structure_is_from": "the Materials Project"}], "energy_above_that_mixture_meV_per_atom": 54}, "structure": {"cell": {"a": 6.137, "b": 2.875, "c": 7.401, "beta": 92.64}, "sites": [["Cu", "2a", 0, 0, 0], ["O", "4i", 0.0603, 0, 0.5666], ["F", "4i", 0.3562, 0, 0.8732]], "relaxed_in": "r²SCAN+rVV10", "before_relaxation": {"source": "a calculated one from the Alexandria database", "space_group": "C2/m", "cell": {"a": 6.069, "b": 2.971, "c": 8.184, "beta": 95.21}, "sites": [["Cu", "2a", 0, 0, 0], ["O", "4i", 0.0517, 0, 0.5682], ["F", "4i", 0.3535, 0, 0.8795]]}}, "notes_on_the_results": {"notes": ["A learned potential took the first steps in at least one of the crystal's relaxations, and DFT finished the one that gave this structure. No distortion of lower symmetry was looked for, except any that an order of spins or orbitals brings, so the crystal may be unstable against one.", "Through its 6 F, Cu shares edges with 6 Cu. That count leaves out O.", "The strongest bonds, judged by their lengths, form layers and separate O₂ groups, and the shortest contact between those is O–F at 2.84 Å.", "The magnetic order is undecided, since the orders that were compared may have ended in different structures or states.", "In its magnetic order, a distortion strains the crystal by up to 0.4% and shifts atoms by up to 0.02 Å, which is averaged out in the structure that is given.", "The band gap runs from the top of the valence bands in the majority spin to the bottom of the conduction bands in the other. Its gap is called direct or indirect in the zone of the magnetic cell, which is twice as large as the crystal's primitive cell and folds its bands."]}, "run_times": {"relaxation_and_ground_state": ["The learned potential PET-MAD, first guess at the structure, which DFT may not use (5 atoms): 18 s on 4 vCPUs (AMD EPYC).", "r²SCAN+rVV10 single point, 14 runs: from 6 s (5 atoms, 192 k-points, light settings) to 14 s (5 atoms, 160 k-points, spin-polarised) on 4 vCPUs (AMD EPYC), summing to 2.4 min.", "r²SCAN+rVV10 single point, 10 runs (spin-polarised): from 6 s (10 atoms, 96 k-points, light settings) to 13 s (20 atoms, 80 k-points, light settings) on 16 vCPUs (AMD EPYC), summing to 89 s.", "r²SCAN+rVV10 relaxation, 7 runs (spin-polarised): from 7 s (5 atoms, 588 k-points, 2 steps) to 21 s (10 atoms, 72 k-points, 16 steps) on 16 vCPUs (AMD EPYC), summing to 95 s.", "r²SCAN+rVV10 relaxation, 2 runs (5 atoms, spin-polarised): 8 s (128 k-points, 2 steps) and 13 s (120 k-points, 8 steps) on 4 vCPUs (AMD EPYC).", "r²SCAN+rVV10 single point (20 atoms, 48 k-points, spin-polarised, light settings): 18 s on 16 vCPUs (AMD EPYC).", "r²SCAN+rVV10 single point, 47 runs (spin-polarised): from 6 s (10 atoms, 48 k-points, light settings) to 2.0 min (10 atoms, 150 k-points, light settings) on 4 vCPUs (Intel Xeon), summing to 30 min.", "r²SCAN+rVV10 relaxation (10 atoms, 80 k-points, spin-polarised, 10 steps): 99 s on 4 vCPUs (Intel Xeon).", "r²SCAN+rVV10 relaxation (10 atoms, 324 k-points, spin-polarised, 2 steps): 23 s on 16 vCPUs (Intel Xeon).", "r²SCAN+rVV10 single point with band energies, 2 runs (10 atoms, 324 k-points, spin-polarised): 58 s (bands at 263 k-points) and 2.4 min (bands at 52 k-points) on 4 vCPUs (Intel Xeon).", "Together these used 3.5 vCPU-hours."]}}